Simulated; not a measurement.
{"formula": "LaMg8", "space_group": "I4/mmm", "property": "optical response and colour of a metal", "method": {"name": "r²SCAN", "program": "dft", "known_error": "In our tests on 21 metals, its reflectance near 633 nm missed the measured one by 4 percentage points in the median, but by 19 to 28 in copper, TiN and AuAl₂, and in an earlier test by 38 in VN."}, "notes": ["The spectrum is that of independent particles, without local fields or spin–orbit coupling. The free electrons' damping isn't calculated, but taken as 0.1 eV. The transitions between bands are smeared by 0.1 eV, and their lifetimes, which would smooth peaks and dips, are left out.", "A reflectance is a flat surface's at normal incidence, and the colour is that of its mirror reflection in daylight. They and ε are means over polarisations. The film is free-standing and has that mean ε, and the sunlight is AM1.5G. The sphere is far smaller than the wavelength, and a value for a range is a mean over photon energy. The dip is the lowest clear local minimum from 390 to 750 nm, and its place is only rough.", "r²SCAN misplaces the f levels of La, so the transitions from or to them are unreliable.", "The lowest plasmon is taken as the first energy at which ε₁ rises through zero with an ε₂ under 2, or under 5 if that zero is sharp. The strongest peak of energy loss can lie far higher. Over 8 eV ε₁ often grazes zero, so the plasmon can be many eV wide, and another zero could have counted. Its energy hasn't been tested against measurement."], "values": {"unscreened_plasma_energy_of_free_electrons_eV": 4.07, "least_unscreened_plasma_energy_over_polarisations_eV": 3.47, "polarisation_of_plasmon_and_onset": "along c", "lowest_plasmon_eV": 10.84, "interband_onset_eV": null, "reflectance_percent": {"450 nm": 72, "550 nm": 79, "633 nm": 76, "650 nm": 76}, "permittivity_at_633_nm": {"ε1": -22, "ε2": 23}, "dip_in_reflectance": {"wavelength_nm": 420, "reflectance_percent": 68}, "interband_ε2": {"0.5 eV": 66, "0.75 eV": 103, "1 eV": 66, "1.25 eV": 47, "1.5 eV": 38, "2 eV": 21, "3 eV": 8.6, "5 eV": 1.3}, "plasmonic_quality_−ε1/ε2_at_633_nm": 0.94, "colour_CIELAB": {"L*": 91, "a*": -3, "b*": 4, "C*": 5}, "sunlight_absorbed_by_an_opaque_piece_percent": 25, "daylight_through_a_10_nm_film_percent": 21, "width_of_hyperbolic_range_eV": 0.0, "absorption_of_a_small_sphere_in_water_um2_per_um3": {"400 to 700 nm": 13, "700 to 1350 nm": 2.8}, "mean_interband_ε2_from_800_to_2500_nm": 67}, "structure": {"cell": {"a": 9.628, "c": 4.827}, "sites": [["La", "2a", 0, 0, 0], ["Mg", "8h", 0.3246, 0.3246, 0], ["Mg", "8i", 0.3421, 0, 0]], "relaxed_in": "r²SCAN", "starting_structure": "a calculated one from the Alexandria database"}, "ground_state": {"method": "r²SCAN", "program": "dft", "energy_above_hull_meV_per_atom": 62, "magnetic_order": "none"}, "notes_on_the_results": {"notes": ["The free electrons' plasma energy is 4.07 eV (3.5 across c and 5.1 along c). The plasmon is given for light polarised along c, where the crystal conducts best. That polarisation's ε₁ first rises through zero at 1.33 eV, but with an ε₂ of 37 that is too damped to count as a plasmon. The lowest zero that is sharp, or has little loss, is the plasmon at 10.84 eV.", "Up to 8 eV, the mean ε₂ of the transitions between bands has a local peak of 103 at 0.8 eV. For light polarised along c, the ε₂ of the transitions between bands is already over 1 at 0.3 eV, the lowest energy that is looked at, so no onset is given. A clear window, in which it stays under 1 just above the plasmon, is looked for only where the plasmon lies under 5 eV.", "The absorption of a small sphere of it in water has no strong, clear peak between 0.5 and 5 eV, but rises to 284 μm² per μm³ by 5 eV. The sphere's plasmon needs ε₁ near −3.5 and a small ε₂.", "From 0.31 eV to 0.80 eV, ε₁ is negative for one polarisation and positive for another, and that is the widest of several such stretches. But to count as hyperbolic it has to be larger in size than ε₂ in both, and no such range is 0.05 eV wide. Within that stretch it comes nearest at 0.48 eV, where ε is 61 + 84i across c and −52 + 62i along c."]}, "run_times": {"this_property": ["r²SCAN single point with independent-particle optics (9 atoms, 320 k-points, 80-point k-mesh for the optics, 122 bands, k·p interpolation between the k-points): 63 s on 4 vCPUs (AMD EPYC)."]}}